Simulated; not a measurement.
{"formula": "Tl3Sc3HfS8", "space_group": "R-3m", "property": "Bader charges", "method": {"name": "r²SCAN, with Bader's analysis of the density", "program": "our DFT code", "known_error": "In our tests on over 100 crystals, our DFT code's and VASP's mean charges of an element differed by 0.01 e in the median, and by about 0.3 e at most, in perchlorates, where our DFT code's match a calculation with all the electrons."}, "notes": ["A Bader charge is not an oxidation state: in a salt it's usually smaller, and in an alloy it also counts how the atoms share the space.", "Our own script averages the atoms' charges, and gives any maximum of the density on a bond between two like atoms of a non-metal or metalloid to those atoms.", "The values leave out spin–orbit coupling."], "caution": "The crystal's structure or ground state is in some doubt; see the notes after the results.", "values": {"mean_charges_e": {"Tl": 0.66, "Sc": 1.88, "Hf": 2.26, "S": -1.23}, "mean_basin_volumes_Å3": {"Tl": 29.4, "Sc": 10.1, "Hf": 12.3, "S": 28.6}}, "structure": {"cell": {"a": 7.492, "c": 22.659}, "sites": [["Tl", "9d", 0.5, 0, 0.5], ["Sc", "9e", 0.5, 0, 0], ["Hf", "3a", 0, 0, 0], ["S", "6c", 0, 0, 0.271], ["S", "18h", 0.1644, 0.8356, 0.0626]], "relaxed_in": "r²SCAN", "starting_structure": "a calculated one from the Alexandria database"}, "ground_state": {"method": "r²SCAN", "program": "our DFT code", "energy_above_hull_meV_per_atom": 0, "magnetic_order": "none"}, "notes_on_the_results": {"notes": ["The basins leave out 2% of the cell, where the density is under 0.001 electrons per bohr³.", "The remaining notes are on the crystal's structure and ground state.", "Without spin–orbit coupling, a narrow gap in r²SCAN of a compound of Sb, Te, Hg or Tl can be too wide as well as too narrow."]}, "run_times": {"this_property": ["Our DFT code, r²SCAN single point with Bader charges (15 atoms, 100 k-points): 13 s on 4 vCPUs (AMD EPYC)."]}}